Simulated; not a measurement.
{"subject": "Diffusion of In along the coincidence interface of Ru(0001) with β-Si3N4(0001)", "series": ["Solutes and the host's own atoms diffusing along the coincidence interface of Ru(0001) with β-Si3N4(0001), in which the moving element changes", "Diffusion of In along interfaces of Ru (hcp), in which the liner or cap changes"], "method": "Plane-wave PAW r²SCAN, at a cutoff of 510 eV, with no spin–orbit coupling, zero-point energy, tunnelling or entropy. The periodic cell has 318 sites and one defect, 13.5 Å from its images. Its size is fixed, as are the atoms at its second interface, 12.5 Å away. The perfect crystal's cell has 96 sites, and meshes that are about as dense. A learned potential proposed the defect's forms and the hops between them, some of several atoms at once, from 4.5 Å into the Ru, where heights are negative, to 1.0 Å beyond the interface. The guest wasn't tried on the sites of the Si3N4 or inside that, where it may lie lower. An optimiser of ours then relaxed on r²SCAN's forces the forms that might be lowest, and the forms and saddles of the lowest routes, aiming at 0.03 eV/Å, on 2 k-points and with a Gaussian smearing of 0.25 eV. Those runs had no spin. It passed by those of the host's hops that the potential, corrected by the case's DFT results, put about 0.3 eV or more under their route's top. Hops in which atoms pass from site to site in a ring round the cell were left out. Each relaxed hop was traced from end to end, in steps that move no atom by more than about 1 Å, so a short one may have no points but its ends and its top. No frequencies were calculated. Each energy is a single point on 16 k-points, with a search for lower electronic states, extrapolated from a smearing of 0.15 eV. There the program solves a few k-points and interpolates to the rest, and the search's trials take a coarser mesh. The other methods are such single points on r²SCAN's deciding structures, on 16 k-points, scaled to their own volume of Ru: PBEsol (480 eV, lengths × 0.9954) and RPBE (480 eV, lengths × 1.0116). Lengths, charges and moments are r²SCAN's. A route is a chain of hops that carries In on without end, at least partly along the named direction, and its migration barrier is its highest point over that defect's lowest form. A guest and its vacancy or extra atom travel together, within about half the cell's width, so routes on which they part are left out. Each activation energy counts from the lowest state in its own cell, so where the interface binds the mover it can have a higher one than the crystal and still carry more. An activation energy adds the cost of forming that defect from the lowest state of In in the same cell, with the host's atoms taken from or given to the perfect crystal.", "known_errors": "In random cases without a gap, a second search, twice as hard and on another potential, changed the easiest direction's value by 0.03 eV on average (2% of the mean value), and by over 0.1 eV in 4 of 32, and the other direction's by 0.02 eV on average (1% of the mean value), and by over 0.1 eV in 3 of 32. In tests, mostly of metals' grain boundaries, a new search in a cell of about twice the area changed the easiest direction's value by 0.15 eV on average (8% of the mean value), and by over 0.1 eV in 7 of 12, and the other direction's by 0.13 eV on average (6% of the mean value), and by over 0.1 eV in 3 of 11. One ordered boundary or interface at 0 K isn't a real one, which is more disordered and has many routes.", "lab_check": "This sort missed its lab check, of activation energies along wires' interfaces. Differences between liners or caps were off by 0.39 eV, or 128% of their measured size. Real liners and caps are often amorphous, and ours are crystals.", "clean_interface": {"method": "r²SCAN", "surface_cells_of_wire_and_partner": [25, 3], "angle_between_their_shortest_lattice_vectors_deg": 30.0, "wire_strain_percent": 0, "partner_principal_strains_percent": [2.6, 2.6], "wire_thickness_A": 12.5, "partner_thickness_A": 12.0, "wire_atoms_in_a_full_layer": 25, "wire_atoms_added_at_the_interface": 0, "wires_outer_layers": [{"atoms": 25, "spacing_from_the_partners_first_layer_A": 2.01}], "pairs_across_the_interface": {"Ru-N": {"shortest_A": 2.09, "within_2.6_A": {"pairs_per_nm2": 11.4, "mean_A": 2.26}}, "Ru-Si": {"shortest_A": 2.3, "within_3.08_A": {"pairs_per_nm2": 17.1, "mean_A": 2.69}}}, "work_of_separation_J_m2": 2.63, "work_of_parting_one_layer_within_the_wire_J_m2": 5.14, "found_by": "learned potentials' searches over translations and the number of the wire's atoms, with the lowest forms relaxed in r²SCAN. The orientation and termination were chosen, and the interface was kept sharp."}, "in_the_perfect_crystal": [{"defect": "In on a site", "searched": {"PET-MAD": {"starts": 5, "forms": 1}, "r²SCAN": {"forms": 1}}, "forms": [{"form": "A", "In": {"neighbours_A": {"Ru": [2.72, 2.72, 2.72, 2.72, 2.72, 2.72, 2.76, 2.76, 2.76, 2.76, 2.77, 2.77]}, "next_atom_beyond_those_A": 3.78, "Voronoi_volume_A3": 14.6, "from_the_nearest_Ru_site_A": 0.0, "Bader_charge_e": 0.59}, "over_the_lowest_form_eV": {"r²SCAN": 0.0}}], "lowest_form_over_the_lowest_state_of_In_here_eV": {"r²SCAN": 0.0, "PBEsol": 0.0, "RPBE": 0.0}}, {"defect": "In in place of Ru, with one Ru vacancy", "searched": {"PET-MAD": {"starts": 40, "forms": 9, "paths": 34}, "r²SCAN": {"forms": 3, "paths": 3, "further_tops_looked_at": 1}}, "forms": [{"form": "A", "In": {"neighbours_A": {"Ru": [2.67, 2.67, 2.7, 2.7, 2.76, 2.76, 2.77, 2.82, 2.82, 2.83, 2.83]}, "next_atom_beyond_those_A": 3.67, "Voronoi_volume_A3": 16.2, "from_the_nearest_Ru_site_A": 0.16, "Bader_charge_e": 0.57}, "emptiest_Ru_site_before_it_was_emptied": {"neighbours_A": {"Ru": [2.64, 2.64, 2.64, 2.64, 2.64, 2.64, 2.7, 2.7, 2.7, 2.7, 2.7, 2.7]}, "next_atom_beyond_those_A": 3.78, "Voronoi_volume_A3": 13.5}, "nearest_atom_to_that_site_now_A": 2.48, "In_to_that_A": 2.48, "over_the_lowest_form_eV": {"r²SCAN": 0.0}}, {"form": "B", "In": {"neighbours_A": {"Ru": [2.68, 2.68, 2.71, 2.71, 2.71, 2.73, 2.77, 2.77, 2.81, 2.82, 2.91]}, "next_atom_beyond_those_A": 3.66, "Voronoi_volume_A3": 16.0, "from_the_nearest_Ru_site_A": 0.14, "Bader_charge_e": 0.55}, "emptiest_Ru_site_before_it_was_emptied": {"neighbours_A": {"Ru": [2.64, 2.64, 2.64, 2.64, 2.64, 2.64, 2.7, 2.7, 2.7, 2.7, 2.7, 2.7]}, "next_atom_beyond_those_A": 3.78, "Voronoi_volume_A3": 13.5}, "nearest_atom_to_that_site_now_A": 2.57, "In_to_that_A": 2.57, "over_the_lowest_form_eV": {"r²SCAN": 0.08}}], "lowest_form_over_the_lowest_state_of_In_here_eV": {"r²SCAN": 2.29, "PBEsol": 2.49, "RPBE": 2.14}, "main_hops": [{"hop": 1, "between_forms": ["B", "B"], "atoms_that_move_A": [["In", 2.43]], "In_at_the_top": {"neighbours_A": {"Ru": [2.48, 2.53, 2.53, 2.59, 2.91, 2.91, 2.91, 2.91]}, "next_atom_beyond_those_A": 3.49, "Voronoi_volume_A3": 17.8, "Bader_charge_e": 0.62}, "top_over_its_two_ends_eV": {"r²SCAN": [0.97, 0.97]}, "top_over_the_lowest_form_eV": {"r²SCAN": 1.05}}, {"hop": 2, "between_forms": ["B", "one that isn't listed"], "atoms_that_move_A": [["Ru", 2.6]], "Ru_at_the_top": {"neighbours_A": {"Ru": [2.39, 2.44, 2.44, 2.53, 2.79, 2.79, 2.84, 2.84]}, "next_atom_beyond_those_A": 3.44, "Voronoi_volume_A3": 16.8, "Bader_charge_e": 0.07}, "top_over_the_lowest_form_eV": {"r²SCAN": 2.45}}, {"hop": 3, "between_forms": ["B", "B"], "atoms_that_move_A": [["Ru", 2.8]], "Ru_at_the_top": {"neighbours_A": {"Ru": [2.34, 2.48, 2.48, 2.79, 2.79, 2.79, 2.79], "In": [2.63]}, "next_atom_beyond_those_A": 3.43, "Voronoi_volume_A3": 16.9, "Bader_charge_e": 0.0}, "top_over_its_two_ends_eV": {"r²SCAN": [2.39, 2.39]}, "top_over_the_lowest_form_eV": {"r²SCAN": 2.47}}], "lowest_route_in_any_direction": {"hops_in_a_repeat": 5, "repeat_A": 2.7, "highest_hop": 3, "migration_barrier_eV": {"r²SCAN": 2.47, "PBEsol": 2.56, "RPBE": 2.29}}}, {"defect": "In as an interstitial, or on a site beside an interstitial Ru atom", "not_calculated": "The learned potential put this defect's forms, and any routes that it found, over 1 eV above another's."}], "at_the_interface": [{"defect": "In on a site", "searched": {"PET-MAD": {"starts": 34, "forms": 18}, "r²SCAN": {"forms": 1}}, "forms": [{"form": "A", "In": {"height_A": -0.52, "neighbours_A": {"Ru": [2.69, 2.7, 2.7, 2.78, 2.79, 2.79, 2.98, 2.98, 2.99], "N": [2.72, 2.96, 2.97, 2.97], "Si": [3.38, 3.38, 3.39]}, "next_atom_beyond_those_A": 4.02, "Voronoi_volume_A3": 16.2, "from_the_nearest_Ru_site_A": 0.5, "Bader_charge_e": 0.75}, "over_the_lowest_form_eV": {"r²SCAN": 0.0}}], "lowest_form_over_the_lowest_state_of_In_here_eV": {"r²SCAN": 0.0, "PBEsol": 0.0, "RPBE": 0.0}}, {"defect": "In in place of Ru, with one Ru vacancy", "searched": {"PET-MAD": {"starts": 292, "forms": 263, "paths": 267}, "r²SCAN": {"forms": 15, "paths": 8}}, "forms": [{"form": "A", "In": {"height_A": -0.79, "neighbours_A": {"Ru": [2.65, 2.74, 2.75, 2.79, 2.8, 2.86, 2.92, 2.93], "N": [2.88, 3.03, 3.34], "Si": [3.05, 3.34]}, "next_atom_beyond_those_A": 3.53, "Voronoi_volume_A3": 18.3, "from_the_nearest_Ru_site_A": 0.25, "Bader_charge_e": 0.66}, "emptiest_Ru_site_before_it_was_emptied": {"height_A": -1.02, "neighbours_A": {"Ru": [2.55, 2.57, 2.61, 2.61, 2.61, 2.62, 2.68, 2.82, 2.85], "N": [3.03, 3.07], "Si": [3.04]}, "next_atom_beyond_those_A": 3.55, "Voronoi_volume_A3": 15.1}, "nearest_atom_to_that_site_now_A": 2.52, "In_to_that_A": 2.52, "over_the_lowest_form_eV": {"r²SCAN": 0.0}}, {"form": "B", "In": {"height_A": -0.57, "neighbours_A": {"Ru": [2.7, 2.7, 2.76, 2.77, 2.88, 2.92, 3.01, 3.05], "N": [2.79, 2.81, 3.0, 3.18], "Si": [3.37]}, "next_atom_beyond_those_A": 3.39, "Voronoi_volume_A3": 17.8, "from_the_nearest_Ru_site_A": 0.53, "Bader_charge_e": 0.74}, "emptiest_Ru_site_before_it_was_emptied": {"height_A": -0.91, "neighbours_A": {"N": [2.38, 2.84], "Si": [2.49, 2.83], "Ru": [2.58, 2.6, 2.61, 2.68, 2.7, 2.71, 2.73, 2.83, 2.87]}, "next_atom_beyond_those_A": 3.63, "Voronoi_volume_A3": 13.4}, "nearest_atom_to_that_site_now_A": 2.36, "In_to_that_A": 2.36, "over_the_lowest_form_eV": {"r²SCAN": 0.01}}, {"form": "C", "In": {"height_A": -0.66, "neighbours_A": {"N": [2.12]}, "next_atom_beyond_those_A": 2.74, "Voronoi_volume_A3": 17.1, "from_the_nearest_Ru_site_A": 0.34, "Bader_charge_e": 0.83}, "emptiest_Ru_site_before_it_was_emptied": {"height_A": -0.96, "neighbours_A": {"N": [2.49], "Ru": [2.56, 2.62, 2.62, 2.63, 2.66, 2.68, 2.71, 2.82, 2.85], "Si": [2.62]}, "next_atom_beyond_those_A": 3.4, "Voronoi_volume_A3": 14.9}, "nearest_atom_to_that_site_now_A": 2.62, "In_to_that_A": 2.63, "over_the_lowest_form_eV": {"r²SCAN": 0.41}}, {"form": "D", "In": {"height_A": -0.69, "neighbours_A": {"N": [2.16]}, "next_atom_beyond_those_A": 2.7, "Voronoi_volume_A3": 17.0, "from_the_nearest_Ru_site_A": 0.34, "Bader_charge_e": 0.79}, "emptiest_Ru_site_before_it_was_emptied": {"height_A": -1.18, "neighbours_A": {"Si": [2.3], "Ru": [2.5, 2.52, 2.55, 2.63, 2.64, 2.65, 2.67, 2.69, 2.83]}, "next_atom_beyond_those_A": 3.07, "Voronoi_volume_A3": 13.3}, "nearest_atom_to_that_site_now_A": 2.22, "In_to_that_A": 2.69, "over_the_lowest_form_eV": {"r²SCAN": 1.08}}, {"form": "E", "In": {"height_A": -0.62, "neighbours_A": {"N": [2.2]}, "next_atom_beyond_those_A": 2.68, "Voronoi_volume_A3": 18.1, "from_the_nearest_Ru_site_A": 0.52, "Bader_charge_e": 0.8}, "emptiest_Ru_site_before_it_was_emptied": {"height_A": -0.98, "neighbours_A": {"N": [2.15], "Ru": [2.56, 2.62, 2.62, 2.63, 2.64, 2.69, 2.7, 2.82, 2.82]}, "next_atom_beyond_those_A": 3.19, "Voronoi_volume_A3": 14.2}, "nearest_atom_to_that_site_now_A": 2.29, "In_to_that_A": 2.51, "over_the_lowest_form_eV": {"r²SCAN": 1.1}}, {"form": "F", "In": {"height_A": -0.67, "neighbours_A": {"N": [2.24], "Ru": [2.63, 2.81, 2.82, 2.85, 2.86, 2.93, 2.99, 2.99], "Si": [2.72]}, "next_atom_beyond_those_A": 3.39, "Voronoi_volume_A3": 17.6, "from_the_nearest_Ru_site_A": 0.35, "Bader_charge_e": 0.81}, "emptiest_Ru_site_before_it_was_emptied": {"height_A": -0.98, "neighbours_A": {"N": [2.15], "Ru": [2.56, 2.62, 2.62, 2.63, 2.64, 2.69, 2.7, 2.82, 2.82]}, "next_atom_beyond_those_A": 3.19, "Voronoi_volume_A3": 14.2}, "nearest_atom_to_that_site_now_A": 2.37, "In_to_that_A": 2.41, "over_the_lowest_form_eV": {"r²SCAN": 1.33}}], "lowest_form_over_the_lowest_state_of_In_here_eV": {"r²SCAN": 0.94, "PBEsol": 1.12, "RPBE": 0.81}, "main_hops": [{"hop": 1, "between_forms": ["C", "F"], "atoms_that_move_A": [["In", 2.43]], "In_at_the_top": {"height_A": -0.74, "neighbours_A": {"N": [2.08]}, "next_atom_beyond_those_A": 2.51, "Voronoi_volume_A3": 19.2, "Bader_charge_e": 0.9}, "top_over_its_two_ends_eV": {"r²SCAN": [1.26, 0.34]}, "top_over_the_lowest_form_eV": {"r²SCAN": 1.66}}, {"hop": 2, "between_forms": ["D", "E"], "atoms_that_move_A": [["Ru", 2.65]], "Ru_at_the_top": {"height_A": -0.88, "neighbours_A": {"Si": [2.33], "Ru": [2.47, 2.49, 2.79], "In": [2.57], "N": [2.7]}, "next_atom_beyond_those_A": 3.07, "Voronoi_volume_A3": 16.7, "Bader_charge_e": -0.33}, "top_over_its_two_ends_eV": {"r²SCAN": [1.65, 1.63]}, "top_over_the_lowest_form_eV": {"r²SCAN": 2.73}}], "lowest_route_along_[2-1-10]": {"hops_in_a_repeat": 22, "repeat_A": {"[2-1-10]": 6.76, "[01-10]": 11.71}, "highest_hop": 2, "migration_barrier_eV": {"r²SCAN": 2.73, "PBEsol": 2.81, "RPBE": 2.65}}, "lowest_route_along_[01-10]": {"hops_in_a_repeat": 22, "repeat_A": {"[2-1-10]": 6.76, "[01-10]": 11.71}, "highest_hop": 2, "migration_barrier_eV": {"r²SCAN": 2.73, "PBEsol": 2.81, "RPBE": 2.65}}}, {"defect": "In as an interstitial, or on a site beside an interstitial Ru atom", "searched": {"PET-MAD": {"starts": 270, "forms": 113, "paths": 725}, "r²SCAN": {"forms": 20, "paths": 14, "further_tops_looked_at": 1}}, "forms": [{"form": "A", "In": {"height_A": -0.77, "neighbours_A": {"Ru": [2.68, 2.71, 2.75, 2.8, 2.8, 2.81, 2.84, 2.86, 2.87], "N": [2.92, 2.96], "Si": [3.0]}, "next_atom_beyond_those_A": 3.34, "Voronoi_volume_A3": 16.4, "from_the_nearest_Ru_site_A": 0.25, "Bader_charge_e": 0.68}, "Ru_atom_farthest_off_a_site": {"height_A": 1.02, "neighbours_A": {"N": [2.04, 2.21, 2.24], "Si": [2.4], "Ru": [2.48, 2.57, 2.61]}, "next_atom_beyond_those_A": 2.84, "Voronoi_volume_A3": 14.2, "from_the_nearest_Ru_site_A": 2.48}, "In_to_that_A": 4.62, "host_atoms_well_off_their_sites": 2, "over_the_lowest_form_eV": {"r²SCAN": 0.0}}, {"form": "B", "In": {"height_A": 1.29, "neighbours_A": {"N": [2.39, 2.47, 2.58, 2.64, 2.74, 2.82], "Ru": [2.62, 2.81], "Si": [2.77, 2.85, 2.87, 2.97, 3.0]}, "next_atom_beyond_those_A": 3.22, "Voronoi_volume_A3": 15.4, "from_the_nearest_Ru_site_A": 2.48, "Bader_charge_e": 1.17}, "over_the_lowest_form_eV": {"r²SCAN": 0.68}}, {"form": "C", "In": {"height_A": -1.05, "neighbours_A": {"Ru": [2.52, 2.62, 2.65, 2.67, 2.72, 2.74, 2.75, 2.77, 2.84, 2.9], "Si": [2.76], "N": [2.87]}, "next_atom_beyond_those_A": 3.32, "Voronoi_volume_A3": 14.6, "from_the_nearest_Ru_site_A": 0.24, "Bader_charge_e": 0.55}, "Ru_atom_farthest_off_a_site": {"height_A": 1.07, "neighbours_A": {"N": [2.11, 2.17, 2.24], "Si": [2.25]}, "next_atom_beyond_those_A": 2.52, "Voronoi_volume_A3": 14.4, "from_the_nearest_Ru_site_A": 2.35}, "In_to_that_A": 2.52, "host_atoms_well_off_their_sites": 1, "over_the_lowest_form_eV": {"r²SCAN": 2.07}}, {"form": "D", "In": {"height_A": -0.76, "neighbours_A": {"Ru": [2.63, 2.64, 2.7, 2.75, 2.8, 2.82, 2.89, 2.91, 2.93], "Si": [2.77], "N": [2.83, 3.19]}, "next_atom_beyond_those_A": 3.6, "Voronoi_volume_A3": 17.1, "from_the_nearest_Ru_site_A": 0.26, "Bader_charge_e": 0.63}, "Ru_atom_farthest_off_a_site": {"height_A": 0.55, "neighbours_A": {"N": [2.1, 2.14, 2.2], "Ru": [2.31, 2.34], "Si": [2.44]}, "next_atom_beyond_those_A": 2.71, "Voronoi_volume_A3": 12.0, "from_the_nearest_Ru_site_A": 2.07}, "In_to_that_A": 3.89, "host_atoms_well_off_their_sites": 1, "over_the_lowest_form_eV": {"r²SCAN": 2.57}}, {"form": "E", "In": {"height_A": 0.82, "neighbours_A": {"N": [2.08, 2.21, 2.34, 2.6], "Si": [2.46, 2.56], "Ru": [2.51, 2.59]}, "next_atom_beyond_those_A": 2.68, "Voronoi_volume_A3": 12.4, "from_the_nearest_Ru_site_A": 2.32, "Bader_charge_e": 1.21}, "host_atoms_well_off_their_sites": 1, "over_the_lowest_form_eV": {"r²SCAN": 3.93}}], "lowest_form_over_the_lowest_state_of_In_here_eV": {"r²SCAN": 1.1, "PBEsol": 1.15, "RPBE": 1.16}, "main_hops": [{"hop": 1, "between_forms": ["one that isn't listed", "one that isn't listed"], "atoms_that_move_A": [["Ru", 2.67], ["Ru", 2.53], ["Ru", 2.03]], "Ru_at_the_top": {"height_A": -0.17, "neighbours_A": {"N": [2.02], "Ru": [2.25, 2.29, 2.36], "Si": [2.37]}, "next_atom_beyond_those_A": 2.84, "Voronoi_volume_A3": 14.5, "Bader_charge_e": 0.07}, "top_over_the_lowest_form_eV": {"r²SCAN": 4.32}}, {"hop": 2, "between_forms": ["B", "E"], "atoms_that_move_A": [["In", 3.27], ["Si", 0.92]], "In_at_the_top": {"height_A": 0.86, "neighbours_A": {"N": [2.02, 2.13]}, "next_atom_beyond_those_A": 2.44, "Voronoi_volume_A3": 13.7, "Bader_charge_e": 1.13}, "top_over_its_two_ends_eV": {"r²SCAN": [3.66, 0.41]}, "top_over_the_lowest_form_eV": {"r²SCAN": 4.34}}, {"hop": 3, "between_forms": ["C", "D"], "atoms_that_move_A": [["Ru", 3.26]], "Ru_at_the_top": {"height_A": 0.56, "neighbours_A": {"N": [2.0, 2.2], "Si": [2.2, 2.4], "Ru": [2.34, 2.39], "In": [2.53]}, "next_atom_beyond_those_A": 3.07, "Voronoi_volume_A3": 13.4, "Bader_charge_e": -0.21}, "top_over_its_two_ends_eV": {"r²SCAN": [2.31, 1.82]}, "top_over_the_lowest_form_eV": {"r²SCAN": 4.39}}], "lowest_route_along_[2-1-10]": {"hops_in_a_repeat": 20, "repeat_A": {"[2-1-10]": 6.76, "[01-10]": 11.71}, "highest_hop": 3, "migration_barrier_eV": {"r²SCAN": 4.39, "PBEsol": 4.62, "RPBE": 4.05}}, "lowest_route_along_[01-10]": {"hops_in_a_repeat": 20, "repeat_A": {"[2-1-10]": 6.76, "[01-10]": 11.71}, "highest_hop": 3, "migration_barrier_eV": {"r²SCAN": 4.39, "PBEsol": 4.62, "RPBE": 4.05}}}], "result": {"in the perfect crystal": {"carried_in_r²SCAN_by": "In in place of Ru, with one Ru vacancy", "activation_energy_eV": {"r²SCAN": 4.77, "PBEsol": 5.04, "RPBE": 4.43}}, "along [2-1-10]": {"carried_in_r²SCAN_by": "In in place of Ru, with one Ru vacancy", "activation_energy_eV": {"r²SCAN": 3.67, "PBEsol": 3.93, "RPBE": 3.47}}, "along [01-10]": {"carried_in_r²SCAN_by": "In in place of Ru, with one Ru vacancy", "activation_energy_eV": {"r²SCAN": 3.67, "PBEsol": 3.93, "RPBE": 3.47}}, "segregation_energy_eV_negative_if_bound": {"r²SCAN": -1.6, "PBEsol": -1.69, "RPBE": -1.55}, "easiest_top_over_the_lowest_state_in_the_perfect_crystal_eV": {"r²SCAN": 2.07, "PBEsol": 2.24, "RPBE": 1.92}, "easiest_direction_less_the_perfect_crystal_eV": {"r²SCAN": -1.1, "PBEsol": -1.12, "RPBE": -0.97}, "agreement": "The methods agree on the sign. In r²SCAN, PBEsol and RPBE the activation energy is lower along the interface. They span 0.15 eV, or 13% of the largest.", "with_the_segregation_energy_counted": {"about": "That difference plus the segregation energy is the change in the activation energy of the flux of In, while it's dilute and in equilibrium with the perfect crystal. A strongly bound one soon fills its sites, and then gains less.", "easiest_direction_less_the_perfect_crystal_eV": {"r²SCAN": -2.7, "PBEsol": -2.8, "RPBE": -2.51}, "agreement": "The methods agree on the sign. In r²SCAN, PBEsol and RPBE that flux has a lower activation energy along the interface. They span 0.29 eV, or 10% of the largest."}, "log10_rates": {"about": "The common logarithm of (kT/h) exp(−E/kT), per second, with that activation energy as E. The prefactor is assumed, and entropies and correlation are left out, so it may be off by a few powers of ten.", "at_100_C": {"easiest direction": {"r²SCAN": -36.7, "PBEsol": -40.2, "RPBE": -34.0, "spread": 6.2}, "perfect crystal": {"r²SCAN": -51.5, "PBEsol": -55.2, "RPBE": -46.9, "spread": 8.3}}, "at_400_C": {"easiest direction": {"r²SCAN": -14.3, "PBEsol": -16.3, "RPBE": -12.8, "spread": 3.5}, "perfect crystal": {"r²SCAN": -22.6, "PBEsol": -24.6, "RPBE": -20.0, "spread": 4.6}}}}, "structures": {"of": "In in place of Ru, with one Ru vacancy, at the interface, relaxed in r²SCAN", "cell_A": [[13.5215, 0.0, 0.0], [-6.7608, 11.71, 0.0], [0.0, 0.0, 24.551]], "interface_at_z_A": 12.28, "symbols": "Si Si Si N N N N Si Si Si N N N N Si Si Si N N N N Si Si Si N N N N Si Si Si N N N N Si Si Si N N N N Ru Ru Ru Ru Ru Ru Ru Ru Ru Ru Ru Ru Ru Ru Ru Ru Ru Ru Ru Ru Ru Ru Ru Ru Ru Si Si Si N N N N Si Si Si N N N N Si Si Si N N N N Si Si Si N N N N Si Si Si N N N N Si Si Si N N N N Si Si Si N N N N Si Si Si N N N N Si Si Si N N N N Si Si Si N N N N Si Si Si N N N N Si Si Si N N N N Si Si Si N N N N Si Si Si N N N N Si Si Si N N N N Si Si Si N N N N Si Si Si N N N N Si Si Si N N N N Ru Ru Ru Ru Ru Ru Ru Ru Ru Ru Ru Ru Ru Ru Ru Ru Ru Ru Ru Ru Ru Ru Ru Ru Ru Ru Ru Ru Ru Ru Ru Ru Ru Ru Ru Ru Ru Ru Ru Ru Ru Ru Ru Ru Ru Ru Ru Ru Ru Ru Ru Ru Ru Ru Ru Ru Ru Ru Ru Ru Ru Ru Ru Ru Ru Ru Ru Ru Ru Ru Ru Ru Ru Ru Ru Ru Ru Ru Ru Ru Ru Ru Ru Ru Ru Ru Ru Ru Ru Ru Ru Ru Ru Ru Ru Ru Ru Ru Ru Ru Ru Ru Ru Ru Ru Ru Ru Ru Ru Ru Ru Ru Ru Ru Ru Ru Ru Ru Ru Ru Ru Ru Ru In", "lowest_form_A": [[5.56, 6.4, 21.94], [5.19, 9.4, 21.88], [2.72, 7.6, 21.95], [4.49, 7.79, 22.01], [11.28, 1.07, 21.82], [6.95, 1.43, 21.82], [2.04, 9.21, 21.82], [-1.22, 10.32, 21.88], [5.22, 1.65, 21.95], [-4.0, 11.5, 21.94], [4.5, 0.03, 22.01], [4.53, 5.0, 21.82], [0.17, 5.33, 21.82], [2.06, 1.39, 21.82], [-1.19, 2.46, 21.95], [-1.56, 5.52, 21.94], [9.54, 3.7, 21.88], [-2.23, 3.9, 22.01], [-2.26, 8.89, 21.8], [6.95, 9.22, 21.8], [8.83, 5.32, 21.8], [7.97, 1.47, 23.22], [1.5, 10.07, 23.22], [10.8, 0.17, 23.22], [9.01, 0.0, 23.22], [2.04, 6.82, 23.37], [6.61, 6.43, 23.38], [4.72, 10.33, 23.2], [1.08, 5.34, 23.28], [1.6, 2.17, 23.28], [4.08, 4.2, 23.28], [2.25, 3.9, 23.21], [-4.5, 10.58, 23.38], [-0.18, 10.26, 23.2], [4.88, 2.63, 23.37], [7.9, 9.18, 23.23], [8.38, 6.16, 23.23], [-2.76, 8.08, 23.23], [-4.51, 7.81, 23.18], [8.97, 2.83, 23.2], [-0.17, 2.26, 23.37], [-2.11, 6.41, 23.38], [4.95, 10.17, 0.68], [10.39, 0.82, 0.84], [9.0, 3.11, 0.68], [7.59, 5.4, 0.71], [6.31, 7.77, 0.62], [-5.88, 10.24, 0.71], [-0.46, 0.89, 0.66], [-1.81, 3.14, 0.74], [-3.13, 5.49, 0.62], [-4.51, 7.81, 0.79], [-3.19, 10.16, 0.62], [2.24, 0.79, 0.64], [0.85, 3.18, 0.82], [-0.44, 5.47, 0.64], [-1.72, 7.78, 0.71], [-0.43, 10.15, 0.68], [4.94, 0.76, 0.74], [3.58, 3.05, 0.82], [2.33, 5.48, 0.82], [1.0, 7.76, 0.66], [2.27, 10.11, 0.84], [7.61, 0.78, 0.84], [6.22, 3.07, 0.66], [4.96, 5.45, 0.64], [3.63, 7.81, 0.74], [5.64, 6.36, 13.29], [5.35, 9.48, 13.35], [2.87, 7.53, 13.34], [4.64, 7.86, 13.37], [11.33, 1.22, 13.34], [6.85, 1.39, 13.28], [2.13, 9.06, 13.36], [-1.12, 10.18, 13.31], [5.13, 1.56, 13.31], [-4.03, 11.45, 13.28], [-2.23, 11.58, 13.35], [4.52, 5.02, 13.23], [0.17, 5.3, 13.22], [2.11, 1.39, 13.22], [-1.2, 2.62, 13.34], [-1.56, 5.6, 13.28], [9.39, 3.76, 13.3], [11.16, 4.0, 13.36], [-2.14, 8.79, 13.23], [7.05, 9.35, 13.24], [8.68, 5.32, 13.23], [7.94, 1.39, 14.6], [1.6, 10.05, 14.64], [10.79, 0.26, 14.64], [9.04, -0.01, 14.52], [2.29, 6.68, 14.74], [6.57, 6.38, 14.75], [4.76, 10.36, 14.71], [1.22, 5.3, 14.63], [1.58, 2.29, 14.62], [4.0, 4.11, 14.62], [2.27, 3.9, 14.52], [-4.49, 10.66, 14.75], [-0.15, 10.24, 14.72], [4.7, 2.49, 14.72], [8.02, 9.25, 14.66], [8.29, 6.22, 14.65], [-2.73, 7.98, 14.64], [-4.48, 7.81, 14.59], [8.96, 2.83, 14.69], [-0.16, 2.53, 14.73], [-2.02, 6.4, 14.75], [5.55, 6.38, 16.15], [5.24, 9.43, 16.13], [2.76, 7.61, 16.15], [4.51, 7.81, 16.12], [11.28, 1.06, 16.12], [7.0, 1.42, 16.09], [2.05, 9.23, 16.13], [-1.19, 10.28, 16.12], [5.24, 1.62, 16.14], [-3.99, 11.54, 16.15], [4.53, 0.01, 16.12], [4.52, 4.94, 16.1], [0.24, 5.34, 16.1], [2.03, 1.43, 16.1], [-1.19, 2.48, 16.15], [-1.52, 5.51, 16.14], [9.51, 3.71, 16.11], [11.27, 3.9, 16.11], [-2.23, 8.85, 16.1], [7.0, 9.25, 16.1], [8.79, 5.33, 16.09], [7.98, 1.42, 17.53], [1.55, 10.09, 17.55], [10.78, 0.19, 17.54], [9.02, -0.0, 17.52], [2.25, 6.77, 17.59], [6.54, 6.36, 17.58], [4.75, 10.29, 17.56], [1.22, 5.33, 17.54], [1.55, 2.29, 17.54], [4.02, 4.09, 17.54], [2.26, 3.9, 17.52], [-4.51, 10.68, 17.58], [-0.21, 10.27, 17.56], [4.76, 2.48, 17.58], [7.98, 9.24, 17.54], [8.31, 6.19, 17.53], [-2.74, 8.0, 17.53], [-4.5, 7.81, 17.52], [9.01, 2.87, 17.55], [-0.21, 2.46, 17.58], [-2.01, 6.38, 17.58], [5.55, 6.38, 19.02], [5.23, 9.42, 18.99], [2.75, 7.62, 19.03], [4.51, 7.8, 19.03], [11.29, 1.04, 18.98], [6.99, 1.45, 18.97], [2.02, 9.22, 18.99], [-1.21, 10.29, 18.99], [5.23, 1.62, 19.02], [-4.0, 11.52, 19.03], [4.51, 0.0, 19.03], [4.53, 4.94, 18.98], [0.23, 5.35, 18.98], [2.02, 1.42, 18.98], [-1.2, 2.48, 19.03], [-1.53, 5.52, 19.02], [9.52, 3.71, 18.99], [-2.25, 3.9, 19.03], [-2.23, 8.84, 18.97], [6.99, 9.26, 18.97], [8.78, 5.32, 18.97], [7.98, 1.44, 20.4], [1.53, 10.1, 20.41], [10.78, 0.18, 20.41], [9.02, 0.0, 20.44], [2.24, 6.76, 20.47], [6.54, 6.37, 20.47], [4.74, 10.28, 20.42], [1.21, 5.33, 20.42], [1.54, 2.29, 20.42], [4.01, 4.09, 20.42], [2.26, 3.9, 20.44], [-4.51, 10.67, 20.47], [-0.23, 10.28, 20.42], [4.74, 2.49, 20.47], [7.98, 9.23, 20.4], [8.3, 6.2, 20.4], [-2.75, 7.99, 20.4], [-4.5, 7.81, 20.42], [9.02, 2.87, 20.42], [-0.21, 2.46, 20.47], [-2.03, 6.38, 20.47], [3.63, 10.94, 2.87], [8.99, 1.58, 2.87], [7.65, 3.89, 2.76], [6.31, 6.27, 2.84], [4.98, 8.6, 2.73], [6.3, 10.95, 2.76], [11.74, 1.58, 2.78], [10.34, 3.92, 2.73], [9.01, 6.2, 2.76], [7.62, 8.61, 2.76], [-4.49, 10.92, 2.84], [0.91, 1.54, 2.78], [-0.5, 3.94, 2.81], [-1.83, 6.23, 2.84], [-3.12, 8.61, 2.76], [-1.81, 10.9, 2.74], [3.59, 1.51, 2.81], [2.25, 3.9, 2.82], [0.88, 6.25, 2.78], [-0.43, 8.59, 2.76], [0.89, 10.9, 2.86], [6.29, 1.57, 2.79], [4.97, 3.92, 2.78], [3.65, 6.27, 2.81], [2.26, 8.57, 2.78], [4.96, 10.14, 4.92], [10.37, 0.8, 4.93], [9.01, 3.15, 4.92], [7.66, 5.46, 4.9], [6.3, 7.82, 4.92], [7.65, 10.15, 4.9], [-0.46, 0.78, 4.93], [11.7, 3.13, 4.95], [10.35, 5.46, 4.92], [-4.52, 7.81, 4.9], [-3.15, 10.15, 4.92], [2.24, 0.78, 4.91], [0.88, 3.12, 4.93], [-0.46, 5.47, 4.91], [-1.81, 7.82, 4.9], [-0.48, 10.14, 4.92], [4.96, 0.77, 4.93], [3.61, 3.12, 4.93], [2.25, 5.48, 4.93], [0.9, 7.81, 4.92], [2.25, 10.14, 4.94], [7.64, 0.78, 4.94], [6.31, 3.12, 4.94], [4.96, 5.47, 4.91], [3.6, 7.82, 4.95], [3.6, 10.93, 7.09], [9.0, 1.58, 7.08], [7.67, 3.9, 7.08], [6.31, 6.24, 7.09], [4.93, 8.59, 7.07], [6.3, 10.93, 7.06], [11.74, 1.56, 7.08], [10.36, 3.89, 7.08], [9.01, 6.26, 7.05], [7.66, 8.58, 7.05], [-4.52, 10.93, 7.08], [0.89, 1.57, 7.1], [-0.44, 3.89, 7.1], [-1.8, 6.25, 7.08], [-3.18, 8.59, 7.04], [-1.81, 10.94, 7.07], [3.6, 1.59, 7.09], [2.25, 3.91, 7.05], [0.9, 6.25, 7.09], [-0.46, 8.59, 7.06], [0.88, 10.94, 7.06], [6.31, 1.58, 7.09], [4.95, 3.9, 7.1], [3.58, 6.25, 7.1], [2.23, 8.58, 7.08], [4.94, 10.15, 9.17], [10.37, 0.82, 9.14], [9.0, 3.08, 9.23], [7.72, 5.46, 9.16], [6.31, 7.82, 9.15], [7.61, 10.1, 9.15], [-0.44, 0.75, 9.25], [-1.76, 3.08, 9.23], [10.35, 5.48, 9.14], [-4.52, 7.81, 9.23], [-3.17, 10.13, 9.15], [2.24, 0.81, 9.16], [0.9, 3.1, 9.27], [-0.43, 5.46, 9.16], [-1.84, 7.86, 9.15], [-0.47, 10.15, 9.19], [4.95, 0.85, 9.21], [3.63, 3.14, 9.27], [2.22, 5.49, 9.27], [0.86, 7.81, 9.24], [2.21, 10.16, 9.16], [7.69, 0.8, 9.18], [6.33, 3.16, 9.25], [4.93, 5.46, 9.16], [3.53, 7.8, 9.24], [7.68, 4.0, 11.34], [6.36, 6.27, 11.11], [4.91, 8.47, 11.25], [6.41, 10.88, 11.34], [11.76, 1.47, 11.31], [10.49, 3.94, 11.22], [9.04, 6.19, 11.31], [7.6, 8.6, 11.3], [-4.53, 10.88, 11.12], [0.96, 1.51, 11.36], [-0.36, 3.9, 11.38], [-1.85, 6.27, 11.11], [-3.12, 8.64, 11.31], [-1.89, 11.04, 11.2], [3.6, 1.68, 11.39], [2.26, 3.91, 11.26], [0.83, 6.24, 11.36], [-0.55, 8.6, 11.31], [0.76, 10.96, 11.26], [6.5, 1.63, 11.25], [4.96, 4.0, 11.35], [3.54, 6.17, 11.38], [2.1, 8.67, 11.31], [3.49, 11.02, 11.48]], "top_of_the_easiest_route_A": [[5.56, 6.4, 21.94], [5.19, 9.4, 21.88], [2.72, 7.6, 21.95], [4.49, 7.79, 22.01], [11.28, 1.07, 21.82], [6.95, 1.43, 21.82], [2.04, 9.21, 21.82], [-1.22, 10.32, 21.88], [5.22, 1.65, 21.95], [-4.0, 11.5, 21.94], [4.5, 0.03, 22.01], [4.53, 5.0, 21.82], [0.17, 5.33, 21.82], [2.06, 1.39, 21.82], [-1.19, 2.46, 21.95], [-1.56, 5.52, 21.94], [9.54, 3.7, 21.88], [-2.23, 3.9, 22.01], [-2.26, 8.89, 21.8], [6.95, 9.22, 21.8], [8.83, 5.32, 21.8], [7.97, 1.47, 23.22], [1.5, 10.07, 23.22], [10.8, 0.17, 23.22], [9.01, 0.0, 23.22], [2.04, 6.82, 23.37], [6.61, 6.43, 23.38], [4.72, 10.33, 23.2], [1.08, 5.34, 23.28], [1.6, 2.17, 23.28], [4.08, 4.2, 23.28], [2.25, 3.9, 23.21], [-4.5, 10.58, 23.38], [-0.18, 10.26, 23.2], [4.88, 2.63, 23.37], [7.9, 9.18, 23.23], [8.38, 6.16, 23.23], [-2.76, 8.08, 23.23], [-4.51, 7.81, 23.18], [8.97, 2.83, 23.2], [-0.17, 2.26, 23.37], [-2.11, 6.41, 23.38], [4.95, 10.17, 0.68], [10.39, 0.82, 0.84], [9.0, 3.11, 0.68], [7.59, 5.4, 0.71], [6.31, 7.77, 0.62], [-5.88, 10.24, 0.71], [-0.46, 0.89, 0.66], [-1.81, 3.14, 0.74], [-3.13, 5.49, 0.62], [-4.51, 7.81, 0.79], [-3.19, 10.16, 0.62], [2.24, 0.79, 0.64], [0.85, 3.18, 0.82], [-0.44, 5.47, 0.64], [-1.72, 7.78, 0.71], [-0.43, 10.15, 0.68], [4.94, 0.76, 0.74], [3.58, 3.05, 0.82], [2.33, 5.48, 0.82], [1.0, 7.76, 0.66], [2.27, 10.11, 0.84], [7.61, 0.78, 0.84], [6.22, 3.07, 0.66], [4.96, 5.45, 0.64], [3.63, 7.81, 0.74], [5.66, 6.41, 13.23], [5.28, 9.49, 13.31], [2.81, 7.52, 13.33], [4.57, 7.85, 13.33], [11.34, 1.17, 13.33], [6.83, 1.35, 13.33], [2.1, 9.07, 13.32], [-1.17, 10.15, 13.32], [5.12, 1.53, 13.32], [-4.06, 11.42, 13.25], [-2.26, 11.56, 13.35], [4.57, 5.03, 13.17], [0.17, 5.26, 13.22], [2.11, 1.37, 13.22], [-1.19, 2.57, 13.32], [-1.56, 5.55, 13.28], [9.4, 3.6, 13.33], [11.16, 3.93, 13.36], [-2.18, 8.78, 13.25], [6.97, 9.22, 13.16], [8.59, 5.1, 13.38], [7.92, 1.34, 14.64], [1.58, 10.03, 14.63], [10.77, 0.22, 14.63], [9.02, -0.05, 14.55], [2.26, 6.67, 14.74], [6.54, 6.37, 14.74], [4.74, 10.33, 14.71], [1.21, 5.27, 14.62], [1.59, 2.28, 14.61], [4.03, 4.11, 14.59], [2.29, 3.89, 14.49], [-4.54, 10.6, 14.71], [-0.17, 10.21, 14.71], [4.69, 2.48, 14.71], [7.97, 9.18, 14.58], [8.25, 6.12, 14.7], [-2.76, 7.94, 14.65], [-4.52, 7.73, 14.55], [8.98, 2.74, 14.75], [-0.16, 2.5, 14.72], [-2.04, 6.36, 14.74], [5.53, 6.37, 16.14], [5.23, 9.41, 16.12], [2.74, 7.59, 16.15], [4.49, 7.8, 16.11], [11.28, 1.03, 16.11], [6.97, 1.39, 16.12], [2.03, 9.2, 16.11], [-1.21, 10.25, 16.12], [5.22, 1.6, 16.14], [-4.02, 11.5, 16.12], [4.5, -0.02, 16.09], [4.51, 4.92, 16.08], [0.23, 5.31, 16.1], [2.03, 1.41, 16.09], [-1.2, 2.45, 16.14], [-1.53, 5.48, 16.14], [9.51, 3.67, 16.14], [11.27, 3.87, 16.12], [-2.26, 8.82, 16.09], [6.98, 9.21, 16.07], [8.77, 5.28, 16.14], [7.96, 1.4, 17.55], [1.54, 10.07, 17.54], [10.78, 0.18, 17.54], [9.02, -0.02, 17.53], [2.24, 6.75, 17.59], [6.53, 6.35, 17.58], [4.75, 10.27, 17.55], [1.21, 5.31, 17.54], [1.54, 2.27, 17.53], [4.01, 4.08, 17.53], [2.25, 3.88, 17.51], [-4.53, 10.66, 17.57], [-0.23, 10.24, 17.55], [4.74, 2.47, 17.57], [7.97, 9.21, 17.51], [8.29, 6.17, 17.55], [-2.75, 7.97, 17.53], [-4.51, 7.78, 17.51], [9.0, 2.84, 17.58], [-0.22, 2.44, 17.58], [-2.01, 6.36, 17.58], [5.54, 6.37, 19.02], [5.22, 9.41, 18.99], [2.74, 7.6, 19.03], [4.5, 7.79, 19.03], [11.29, 1.02, 18.98], [6.98, 1.44, 18.99], [2.01, 9.21, 18.98], [-1.22, 10.27, 18.99], [5.22, 1.61, 19.02], [-4.02, 11.51, 19.01], [4.5, -0.01, 19.02], [4.52, 4.93, 18.97], [0.22, 5.34, 18.98], [2.02, 1.41, 18.98], [-1.21, 2.46, 19.02], [-1.54, 5.51, 19.02], [9.51, 3.7, 19.0], [-2.25, 3.89, 19.03], [-2.24, 8.83, 18.96], [6.98, 9.24, 18.96], [8.77, 5.31, 18.98], [7.98, 1.43, 20.41], [1.53, 10.09, 20.41], [10.78, 0.18, 20.41], [9.01, -0.01, 20.44], [2.24, 6.76, 20.47], [6.54, 6.37, 20.46], [4.73, 10.27, 20.42], [1.21, 5.32, 20.42], [1.54, 2.28, 20.41], [4.01, 4.09, 20.42], [2.25, 3.9, 20.44], [-4.51, 10.66, 20.46], [-0.23, 10.28, 20.42], [4.74, 2.48, 20.47], [7.97, 9.23, 20.39], [8.29, 6.19, 20.4], [-2.76, 7.99, 20.4], [-4.51, 7.8, 20.42], [9.02, 2.86, 20.43], [-0.22, 2.46, 20.47], [-2.03, 6.38, 20.46], [3.64, 10.95, 2.86], [8.99, 1.59, 2.87], [7.65, 3.9, 2.76], [6.32, 6.28, 2.85], [4.99, 8.61, 2.74], [6.3, 10.95, 2.76], [11.74, 1.58, 2.79], [10.34, 3.92, 2.74], [9.01, 6.21, 2.77], [7.63, 8.62, 2.76], [-4.48, 10.92, 2.84], [0.92, 1.55, 2.78], [-0.49, 3.94, 2.81], [-1.83, 6.24, 2.84], [-3.12, 8.61, 2.76], [-1.8, 10.9, 2.74], [3.6, 1.52, 2.81], [2.26, 3.91, 2.82], [0.88, 6.25, 2.78], [-0.43, 8.59, 2.76], [0.9, 10.91, 2.86], [6.29, 1.58, 2.79], [4.97, 3.93, 2.78], [3.66, 6.27, 2.8], [2.26, 8.57, 2.79], [4.97, 10.15, 4.93], [10.37, 0.81, 4.93], [9.02, 3.16, 4.94], [7.67, 5.47, 4.93], [6.3, 7.83, 4.93], [7.65, 10.16, 4.9], [-0.45, 0.8, 4.92], [11.71, 3.13, 4.93], [10.36, 5.47, 4.93], [-4.5, 7.81, 4.92], [-3.14, 10.16, 4.93], [2.25, 0.79, 4.91], [0.89, 3.13, 4.92], [-0.45, 5.48, 4.91], [-1.8, 7.83, 4.92], [-0.47, 10.15, 4.92], [4.96, 0.79, 4.94], [3.62, 3.13, 4.93], [2.26, 5.49, 4.92], [0.9, 7.82, 4.92], [2.26, 10.15, 4.93], [7.65, 0.8, 4.94], [6.31, 3.14, 4.94], [4.96, 5.47, 4.91], [3.6, 7.82, 4.94], [3.61, 10.95, 7.09], [9.02, 1.6, 7.1], [7.68, 3.94, 7.08], [6.31, 6.26, 7.08], [4.92, 8.63, 7.05], [6.31, 10.95, 7.05], [11.74, 1.56, 7.09], [10.38, 3.9, 7.08], [9.01, 6.27, 7.08], [7.67, 8.6, 7.04], [-4.5, 10.95, 7.07], [0.91, 1.58, 7.09], [-0.43, 3.89, 7.09], [-1.79, 6.27, 7.08], [-3.17, 8.61, 7.05], [-1.78, 10.97, 7.07], [3.62, 1.6, 7.09], [2.26, 3.92, 7.04], [0.92, 6.26, 7.08], [-0.46, 8.62, 7.07], [0.9, 10.96, 7.08], [6.32, 1.62, 7.1], [4.97, 3.94, 7.11], [3.6, 6.25, 7.1], [2.23, 8.6, 7.08], [4.96, 10.19, 9.21], [10.38, 0.8, 9.22], [9.02, 3.17, 9.23], [7.67, 5.6, 9.24], [6.3, 7.84, 9.08], [7.62, 10.11, 9.11], [-0.41, 0.73, 9.25], [-1.72, 3.07, 9.2], [10.36, 5.46, 9.14], [-4.57, 7.84, 9.23], [-3.14, 10.18, 9.13], [2.26, 0.83, 9.16], [0.91, 3.1, 9.26], [-0.41, 5.46, 9.14], [-1.83, 7.88, 9.15], [-0.43, 10.18, 9.2], [4.99, 0.88, 9.21], [3.64, 3.16, 9.25], [2.23, 5.49, 9.26], [0.85, 7.82, 9.24], [2.24, 10.17, 9.21], [7.68, 0.83, 9.21], [6.34, 3.21, 9.26], [4.99, 5.51, 9.22], [3.51, 7.78, 9.2], [3.57, 10.92, 11.26], [9.04, 1.62, 11.28], [7.71, 4.05, 11.36], [4.78, 8.54, 11.18], [6.42, 10.71, 11.37], [11.77, 1.38, 11.29], [10.56, 3.85, 11.23], [6.87, 7.19, 11.4], [-4.53, 10.87, 11.07], [1.0, 1.51, 11.36], [-0.32, 3.91, 11.37], [-1.73, 6.28, 11.11], [-3.05, 8.73, 11.32], [-1.83, 11.07, 11.22], [3.6, 1.68, 11.36], [2.26, 3.9, 11.25], [0.85, 6.22, 11.35], [-0.53, 8.59, 11.3], [0.95, 11.04, 11.26], [6.46, 1.69, 11.3], [4.97, 3.98, 11.35], [3.51, 6.19, 11.37], [2.12, 8.68, 11.28], [9.28, 6.36, 11.73]]}, "run_times": ["search for forms and paths on the learned potential PET-MAD, 24 runs (95 to 319 atoms): 2 to 2,352 s each on 8 vCPUs (AMD EPYC, AMD EPYC 9755, Intel Xeon).", "search for forms and paths on the learned potential PET-MAD, 3 runs (317 to 319 atoms): 114 to 22,498 s each on 16 vCPUs (AMD EPYC 9755, Intel Xeon).", "force constants on the learned potential PET-MAD, from which DFT's optimiser starts, 18 runs (317 to 319 atoms): 132 to 967 s each on 8 vCPUs (AMD EPYC, AMD EPYC 9755, Intel Xeon).", "r²SCAN relaxations of forms, paths and saddles in the DFT code, 20 runs (317 to 319 atoms): 24 to 257 s each on one H100.", "r²SCAN single point, with a search for lower electronic states, in the DFT code, 17 runs (317 to 319 atoms): 104 to 148 s each on one H100.", "PBEsol stresses of the perfect crystal, for its lattice, in the DFT code (2 atoms): 13 s on 16 vCPUs (AMD EPYC).", "PBEsol single point, with a search for lower electronic states, in the DFT code, 7 runs (317 to 319 atoms): 54 to 69 s each on one H100.", "RPBE stresses of the perfect crystal, for its lattice, in the DFT code (2 atoms): 13 s on 16 vCPUs (AMD EPYC).", "RPBE single point, with a search for lower electronic states, in the DFT code, 7 runs (317 to 319 atoms): 59 to 72 s each on one H100.", "r²SCAN single point, with a search for lower electronic states, in the DFT code (318 atoms): 100 s on one H200.", "PBEsol single point, with a search for lower electronic states, in the DFT code (318 atoms): 60 s on one H200.", "RPBE single point, with a search for lower electronic states, in the DFT code (318 atoms): 60 s on one H200.", "r²SCAN relaxations of forms, paths and saddles in the DFT code, 7 runs (95 to 96 atoms): 253 to 797 s each on 8 vCPUs (AMD EPYC 9755).", "r²SCAN single point, with a search for lower electronic states, in the DFT code, 7 runs (95 to 96 atoms): 584 to 1,450 s each on 8 vCPUs (AMD EPYC, AMD EPYC 9755).", "PBEsol single point, with a search for lower electronic states, in the DFT code, 5 runs (95 to 96 atoms): 355 to 726 s each on 8 vCPUs (AMD EPYC, AMD EPYC 9755).", "RPBE single point, with a search for lower electronic states, in the DFT code, 5 runs (95 to 96 atoms): 338 to 897 s each on 8 vCPUs (AMD EPYC, AMD EPYC 9755)."]}